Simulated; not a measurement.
{"formula": "LaCu3", "space_group": "Pnma", "property": "optical response and colour of a metal", "method": {"name": "r²SCAN", "program": "dft", "known_error": "In our tests on 21 metals, its reflectance near 633 nm missed the measured one by 4 percentage points in the median, but by 19 to 28 in copper, TiN and AuAl₂, and in an earlier test by 38 in VN."}, "notes": ["The spectrum is that of independent particles, without local fields or spin–orbit coupling. The free electrons' damping isn't calculated, but taken as 0.1 eV. The transitions between bands are smeared by 0.1 eV, and their lifetimes, which would smooth peaks and dips, are left out.", "A reflectance is a flat surface's at normal incidence, and the colour is that of its mirror reflection in daylight. They and ε are means over polarisations. The film is free-standing and has that mean ε, and the sunlight is AM1.5G. The sphere is far smaller than the wavelength, and a value for a range is a mean over photon energy.", "r²SCAN puts the filled d bands of Cu too high, so any transitions from them begin too low, in a true metal by some tenths of an eV. r²SCAN misplaces the f levels of La, so the transitions from or to them are unreliable.", "The lowest plasmon is taken as the first energy at which ε₁ rises through zero with an ε₂ under 2, or under 5 if that zero is sharp. The strongest peak of energy loss can lie far higher. Over 8 eV ε₁ often grazes zero, so the plasmon can be many eV wide, and another zero could have counted. Its energy hasn't been tested against measurement."], "caution": "The crystal's structure or ground state is in some doubt; see the notes after the results.", "values": {"unscreened_plasma_energy_of_free_electrons_eV": 2.47, "least_unscreened_plasma_energy_over_polarisations_eV": 2.35, "polarisation_of_plasmon_and_onset": "along b", "lowest_plasmon_eV": 11.28, "interband_onset_eV": null, "reflectance_percent": {"450 nm": 49, "550 nm": 59, "633 nm": 63, "650 nm": 63}, "permittivity_at_633_nm": {"ε1": -6.8, "ε2": 21}, "interband_ε2": {"0.5 eV": 67, "0.75 eV": 57, "1 eV": 48, "1.25 eV": 31, "1.5 eV": 32, "2 eV": 20, "3 eV": 12, "5 eV": 6.4}, "plasmonic_quality_−ε1/ε2_at_633_nm": 0.32, "colour_CIELAB": {"L*": 81, "a*": 1, "b*": 9, "C*": 9}, "sunlight_absorbed_by_an_opaque_piece_percent": 39, "daylight_through_a_10_nm_film_percent": 27, "width_of_hyperbolic_range_eV": 0.0, "absorption_of_a_small_sphere_in_water_um2_per_um3": {"400 to 700 nm": 18, "700 to 1350 nm": 4.5}, "mean_interband_ε2_from_800_to_2500_nm": 46}, "structure": {"cell": {"a": 7.521, "b": 6.791, "c": 5.494}, "sites": [["La", "4c", 0.0454, 0.25, 0.1259], ["Cu", "4c", 0.3709, 0.25, 0.8416], ["Cu", "8d", 0.1584, 0.0632, 0.5808]], "relaxed_in": "r²SCAN", "starting_structure": "a calculated one from the Alexandria database"}, "ground_state": {"method": "r²SCAN", "program": "dft", "energy_above_hull_meV_per_atom": 23, "magnetic_order": "none"}, "notes_on_the_results": {"notes": ["The DFT code found the electrons' ground state again for the spectrum, with its own PAW datasets, at the structure that an earlier build had relaxed. The spectrum's ε₁ includes, at each photon energy, the part from the empty bands above those that are summed, and from the atoms' cores where their datasets allow that.", "The free electrons' plasma energy is 2.47 eV (2.4 along a, 2.7 along b and 2.3 along c). The plasmon is given for light polarised along b, where the crystal conducts best. That polarisation's ε₁ first rises through zero at 1.25 eV, but with an ε₂ of 22 that is too damped to count as a plasmon. The lowest zero that is sharp, or has little loss, is the plasmon at 11.28 eV.", "For light polarised along b, the ε₂ of the transitions between bands is already over 1 at 0.3 eV, the lowest energy that is looked at, so no onset is given. A clear window, in which it stays under 1 just above the plasmon, is looked for only where the plasmon lies under 5 eV.", "At 633 nm, by axis, ε is −15 + 17i along a, −0.30 + 25i along b and −4.9 + 21i along c. Depending on the polarisation, it reflects 72% along a, 57% along b and 59% along c, a contrast of 14 points by the unrounded values.", "The absorption of a small sphere of it in water has no strong, clear peak between 0.5 and 5 eV, but rises to 80 μm² per μm³ by 5 eV. The sphere's plasmon needs ε₁ near −3.5 and a small ε₂.", "From 1.14 eV to 1.95 eV, ε₁ is negative for one polarisation and positive for another, and that is the widest of several such stretches. But to count as hyperbolic it has to be larger in size than ε₂ in both, and no such range is 0.05 eV wide. Within that stretch it comes nearest at 1.40 eV, where ε is −12 + 40i along a, 3.5 + 23i along b and 2.3 + 33i along c.", "The remaining notes are on the crystal's structure and ground state.", "Learned potentials relaxed some other structures of this formula and put them higher, and DFT didn't calculate them, so one may still be lower."]}, "run_times": {"this_property": ["r²SCAN single point with independent-particle optics (16 atoms, 240 k-points, 134 empty bands, k·p interpolation between 120 of the k-points): 2.0 min on 16 vCPUs (Intel Xeon)."]}}